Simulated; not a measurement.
{"formula": "Li3FeN2", "space_group": "Ibam", "property": "band gap and magnetic moments under pressure", "method": {"name": "r²SCAN, from cells of slightly less and more volume with the shape and atoms relaxed, at 0 K", "program": "our DFT code", "known_error": "In our tests of r²SCAN on nine mostly stiff crystals without moments, the gap's dE/d ln V was on average 1.0 eV from the measured one and its dE/dP 7 meV per GPa, though a soft crystal's error per GPa can be many times that, and those tests say nothing of a magnet's slopes."}, "notes": ["The remaining notes are on the crystal's structure and ground state.", "r²SCAN can choose the wrong magnetic order, or give one to a crystal that really has none."], "caution": "Some of these results are doubtful; see the notes after them.", "structure": {"cell": {"a": 4.828, "b": 9.579, "c": 4.758}, "sites": [["Li", "4a", 0, 0, 0.25], ["Li", "8g", 0, 0.2409, 0.25], ["Fe", "4b", 0.5, 0, 0.25], ["N", "8j", 0.2253, 0.3851, 0]], "relaxed_in": "r²SCAN", "starting_structure": "a calculated one from the Materials Project"}, "values": {"gap_slope_with_pressure_meV_per_GPa": -3.5, "gap_slope_with_log_volume_eV": 0.32, "least_direct_gap_slope_with_log_volume_eV": 0.69, "log_moment_slope_with_log_volume": 0.55, "hydrostatic_bulk_modulus_GPa": 93.6}, "ground_state": {"method": "r²SCAN", "program": "our DFT code", "energy_above_hull_meV_per_atom": 0, "band_gap_eV": 1.74, "magnetic_order": "antiferromagnetic"}, "repeats": [{"of": "a calculation under pressure", "report": ["This is VASP's calculation of the response to pressure, in r²SCAN, after the crystal was relaxed again.", "Under pressure: with 2% less and more volume (steps of 0.02 in ln V), and the shape and atoms relaxed, in the same magnetic order, the pressure changes by +2.01 and −1.81 GPa, which is a bulk modulus of 95.5 GPa.", "The r²SCAN gap changes by −8 meV when squeezed and by +4 meV when stretched, so dE/d ln V is 0.30 eV and dE/dP is −3.2 meV per GPa.", "The least direct gap changes by −14 meV when squeezed and by +11 meV when stretched, so its dE/d ln V is 0.64 eV and its dE/dP is −6.7 meV per GPa.", "The integral of the spin density's size, which is 0.58 μB per atom, changes by −1.11% when squeezed and by +1.06% when stretched, so d ln m/d ln V is 0.54.", "In our tests in r²SCAN, its moduli then differed from our DFT code's by 3 to 7%.", "To allow for noise, this repeat takes a kink 1.5 times as large as a first run would. It may leave a strained cell's shape less fully relaxed, and doesn't refine its search for the band edges."], "run_times": {"this_calculation": ["The learned potential PET-OMat, finite-difference Hessian to precondition DFT's relaxation, 4 runs (24 atoms): 8 to 10 s each on 4 vCPUs (Intel Xeon), summing to 36 s."]}}], "notes_on_the_results": {"notes": ["With 2% less and more volume (steps of 0.02 in ln V), and the shape and atoms relaxed, in the same magnetic order, the pressure changes by +1.95 and −1.79 GPa, which is a bulk modulus of 93.6 GPa. Each 1% of volume changes a by 0.34%, b by 0.35% and c by 0.30%.", "The r²SCAN gap changes by −8 meV when squeezed and by +5 meV when stretched, so dE/d ln V is 0.32 eV and dE/dP is −3.5 meV per GPa.", "The least direct gap changes by −15 meV when squeezed and by +13 meV when stretched, so its dE/d ln V is 0.69 eV and its dE/dP is −7.4 meV per GPa.", "The integral of the spin density's size, which is 0.58 μB per atom, changes by −1.12% when squeezed and by +1.07% when stretched, so d ln m/d ln V is 0.55.", "A slope of under 1 eV in the volume is within the method's error, so even its sign is unsure.", "The remaining notes are on the crystal's structure and ground state.", "The crystal's relaxation began in space group C2/m with 12 atoms in the primitive cell, and ended within 0.03 Å of the higher symmetry of space group Ibam.", "Without a U, the gap in r²SCAN of a compound with moments on an open d shell can be several times too narrow."]}, "run_times": {"this_property": ["Our DFT code, r²SCAN relaxation in a fixed cell, 7 runs (24 atoms, 192 k-points, spin-polarised): from 15 s (1 step) to 37 s (4 steps) on 16 vCPUs (AMD EPYC), summing to 2.9 min.", "Our DFT code, r²SCAN single point with band energies, 3 runs (24 atoms, 192 k-points, bands at 55 k-points, spin-polarised): 14 to 15 s each on 16 vCPUs (AMD EPYC), summing to 44 s.", "Together these used 58 vCPU-minutes."]}}